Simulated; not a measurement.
{"formula": "ZrSiO4", "space_group": "I4_1/amd", "property": "a dopant's or impurity's charge states, levels and formation energy", "of": {"defect": "Sr on Si's site"}, "series": ["Guests on Si's site in ZrSiO4 (I4_1/amd)", "Sr on Si's site in different crystals"], "results": {"r²SCAN": {"method": {"name": "r²SCAN supercell at one k-point, searched from several starting structures in PBEsol, corrected for its size, and set against HSE06's band edges, with the energies of the states that are stable or nearly so from a larger supercell of 252 atoms", "program": "VASP 6.6.1 for the supercells and the alignment of the band edges, and our DFT code for the host's permittivities, gap in HSE06 and competing phases, with our own scripts for the search, the relaxations and the size correction", "known_error": "As it's run here, against 16 measured levels of s and p elements on a site (12 in Si or Ge), this method was 0.09 eV off on average, or 7% of the gap (34% at worst), where guessing mid-gap is 31% off. That passed our mark. It gave no value for 2 more. The tests of the method as it's run here weren't blind: the calculation, and our rules for which values count, were refined after results on those cases had been seen, though nothing was fitted to them. Localised holes have come out as much as 0.8 eV too deep, which for Zn in Ga₂O₃ was 108% of the measured depth. Formation energies were checked only for 8 interstitial 3d metals in Si, and were 0.43 eV (16%) from measured ones on average, and mostly too low.", "formation_energies": "They are VASP's, all lowered by 0.04 eV, which is our DFT code's difference from it on single points at a charge of −2, each with its own elements. That is because VASP's PAW files here are lighter."}, "values": {"host_band_gap_in_HSE06_eV": 6.45, "stable_charges": [0, -1, -2], "further_charges_may_be_stable": true, "transition_levels": [{"charges": "0/-1", "above_valence_band_eV": null, "below_conduction_band_eV": null}, {"charges": "-1/-2", "rests_on": "the carrier's orbital in the distorted cell without it, which avoids self-interaction", "above_valence_band_eV": 2.58, "below_conduction_band_eV": 3.87, "kind": "hole localised at the defect"}], "formation_energy_with_fermi_level_at_valence_band_top_eV": {"0": 7.35, "-1": 9.58, "-2": 12.17}, "formation_energy_with_fermi_level_in_mid_gap_eV": 5.72, "growth_for_these_energies": {"favours_the_defect": "most", "chemical_potentials_from_elements_at_0_K_eV": {"Sr": -5.91, "Si": -7.11}, "in_equilibrium_with": ["O₂ gas at 1000 K and 1 bar", "solid SrSiO₃ from the Materials Project", "solid ZrO₂ from the Materials Project"]}, "unpaired_electrons": {"0": 0, "-1": 1, "-2": 0}, "capture_of_a_carrier": {"charge_before": -1, "captures": "electron", "zero_phonon_line_eV": 3.87, "relaxation_energy_eV": 1.63, "mean_phonon_energy_meV": 77, "huang_rhys_factor": null, "classical_barrier_to_nonradiative_capture_eV": 0.77, "emission_width_at_300_K_eV": 0.88}}, "bader_charges": {"method": "Bader's partition of r²SCAN's density in our DFT code, on VASP's structures and spins, in units of e. They are usually much smaller than formal charges.", "by_the_cell's_charge": {"+4": {"guest": 1.64, "atom_that_it_replaces": 3.32, "nearest_neighbours": [{"element": "O", "count": 6, "mean_charge": -1.02, "in_the_perfect_crystal": -1.52}]}, "+3": {"guest": 1.63, "atom_that_it_replaces": 3.32, "nearest_neighbours": [{"element": "O", "count": 6, "mean_charge": -1.11, "in_the_perfect_crystal": -1.52}]}, "+2": {"guest": 1.6, "atom_that_it_replaces": 3.32, "nearest_neighbours": [{"element": "O", "count": 6, "mean_charge": -1.13, "in_the_perfect_crystal": -1.52}]}, "+1": {"guest": 1.6, "atom_that_it_replaces": 3.32, "nearest_neighbours": [{"element": "O", "count": 5, "mean_charge": -1.15, "in_the_perfect_crystal": -1.52}]}, "0": {"guest": 1.57, "atom_that_it_replaces": 3.32, "nearest_neighbours": [{"element": "O", "count": 4, "mean_charge": -1.14, "in_the_perfect_crystal": -1.52}]}, "−2": {"guest": 1.54, "atom_that_it_replaces": 3.32, "nearest_neighbours": [{"element": "O", "count": 6, "mean_charge": -1.36, "in_the_perfect_crystal": -1.52}]}}}, "second_code": {"method": "Our DFT code repeated the stable states in r²SCAN as single points on VASP's structures and spins, with its own PAW files and its own energies of the elements. It then searched each for a lower electronic state, with the spin free and the atoms held. The structures, the band edges, any change in a larger supercell and any hydrogen-like estimate are taken from the first calculation, so those aren't checked. For a localised carrier only the closed shell at its structure was repeated, since its energy is taken from that.", "levels_above_valence_band": {"(−1/−2)": {"VASP_eV": 2.58, "dft_eV": 2.56, "difference_as_percent_of_the_gap": -0.3}}, "formation_energy_from_the_elements_in_mid_gap": {"VASP_eV": 6.95, "dft_eV": 6.91, "difference_as_percent": -0.5}, "search_by_charge": {"+4": "It found no state more than 0.05 eV lower.", "+3": "It found no state more than 0.05 eV lower.", "+2": "It found no state more than 0.05 eV lower.", "+1": "It found no state more than 0.05 eV lower.", "0": "It found no state more than 0.05 eV lower.", "−2": "It found no state more than 0.05 eV lower."}}}, "HSE06": {"method": {"name": "HSE06 supercell at one k-point, with the atoms relaxed from where r²SCAN left them after a search in PBEsol, and corrected for its size, with r²SCAN's changes of energy in a larger supercell of 252 atoms", "program": "Our DFT code, after the semilocal runs in VASP 6.6.1, with our own scripts for the search, the relaxations and the size correction", "known_error": "As it's run here, against 18 measured levels of s and p elements on a site (13 in Si or Ge), this method was 0.08 eV off on average, or 9% of the gap (36% at worst), and mostly too high, where guessing mid-gap is 32% off. That passed our mark. The tests of the method as it's run here weren't blind: the calculation, and our rules for which values count, were refined after results on those cases had been seen, though nothing was fitted to them. It usually binds a localised hole less deeply than the study in r²SCAN does."}, "values": {"host_band_gap_eV": 6.46, "stable_charges": null, "transition_levels": [{"charges": "+3/+1", "above_valence_band_eV": null, "below_conduction_band_eV": null}, {"charges": "+1/0", "above_valence_band_eV": null, "below_conduction_band_eV": null}, {"charges": "0/-2", "above_valence_band_eV": 2.52, "below_conduction_band_eV": 3.93}]}}, "DD-RSH-CAM": {"method": {"name": "DD-RSH-CAM supercell at one k-point, with the atoms relaxed from where r²SCAN left them after a search in PBEsol, and corrected for its size, with r²SCAN's changes of energy in a larger supercell of 252 atoms", "program": "Our DFT code, after the semilocal runs in VASP 6.6.1, with our own scripts for the search, the relaxations and the size correction", "known_error": "As it's run here, against 16 measured levels of s and p elements on a site (13 in Si or Ge), this method was 0.10 eV off on average, or 10% of the gap (42% at worst), and mostly too high, where guessing mid-gap is 31% off. That passed our mark. It gave no value for 2 more. The tests of the method as it's run here weren't blind: the calculation, and our rules for which values count, were refined after results on those cases had been seen, though nothing was fitted to them. Localised holes have come out over 1 eV too deep, which for Li in MgO is over 150% of the measured depth."}, "values": {"host_band_gap_eV": 8.0, "stable_charges": null, "transition_levels": [{"charges": "+3/+1", "above_valence_band_eV": null, "below_conduction_band_eV": null}, {"charges": "+1/0", "above_valence_band_eV": null, "below_conduction_band_eV": null}, {"charges": "0/-2", "above_valence_band_eV": 3.58, "below_conduction_band_eV": 4.42}]}}}, "formation_energy_from_the_elements_in_mid_gap": {"about": "The guest comes from its element at 0 K, and any atom that it replaces returns to its own, so no compound limits their chemical potentials. The Fermi level is in the middle of HSE06's gap, and each method has its own lowest charge there. The elements have r²SCAN's structures and magnetic orders in each method, but for weak moments and moves worth under 0.05 eV, and any change that r²SCAN found in a larger supercell is added in each. Unless it's noted otherwise, the r²SCAN and rev-vdW-DF2 values are VASP's, shifted by our DFT code's difference from it on single points in r²SCAN. The HSE06 value comes from the same code and supercells as its levels, with no dispersion forces. The rev-vdW-DF2 value comes from single points in VASP on r²SCAN's structures and spins, at each charge within 0.5 eV of the lowest in r²SCAN. HSE06's and rev-vdW-DF2's formation energies haven't been checked against measurements.", "r²SCAN": {"program": "VASP, shifted towards our DFT code", "charge": -2, "energy_eV": 6.91}, "HSE06": {"no_value": "It isn't settled in this method."}, "rev-vdW-DF2": {"program": "VASP, shifted towards our DFT code", "charge": -2, "energy_eV": 6.44}, "agreement": {"on_the_sign": "they agree", "spread_eV": 0.47, "spread_as_percent_of_the_mean_size": 7}}, "explaining_quantities": {"about": "These are for the first supercell, and the charges that came out stable, except those whose energy is only an estimate. Each functional relaxes from the last one's structure, and stops once it's predicted to gain under 8 meV more (16 in r²SCAN, after its first step), so distances may be a few hundredths of an Å off its own minimum, or still the last one's. One k-point can split bonds that should be equal, by as much as 6% for a soft centre in a narrow gap, and so a splitting of that size doesn't show a real distortion. A guest's move off its site may be false too. Orbitals are Kohn–Sham ones at the supercell's one k-point, which misses the band edges, and count from that functional's own valence-band top with no correction for the cell's charge, so they aren't transition levels. The nearest atoms needn't all be bonded.", "host_band_edges_on_r²SCAN's_structure_with_the_mean_potentials_aligned": {"r²SCAN": {"valence_band_top_eV": 0.0, "conduction_band_bottom_eV": 5.23}, "HSE06": {"valence_band_top_eV": -0.82, "conduction_band_bottom_eV": 5.63}}, "host_static_permittivity_in_r²SCAN_principal_values": [11.9, 12.6, 12.6], "r²SCAN": {"moments_and_shares": "within VASP's atomic spheres", "nearest_atoms_of_the_replaced_atom_Å": {"O": [1.62, 1.62, 1.62, 1.62]}, "by_charge": {"+4": {"is_settled": false, "nearest_atoms_Å": {"O": [2.36, 2.36, 2.54, 2.54, 2.55, 2.55, 2.9, 2.9]}, "guest_off_its_site_Å": 1.06, "largest_move_of_a_host_atom_Å": 1.23, "the_cell's_moment_μB": 2, "moment_on_the_guest_μB": -0.01, "highest_filled_orbital": {"eV": 0.09, "percent_on_the_guest": 0}, "lowest_empty_orbital": {"eV": 0.81, "percent_on_the_guest": 1}}, "+3": {"is_settled": false, "nearest_atoms_Å": {"O": [2.32, 2.32, 2.54, 2.54, 2.61, 2.61]}, "guest_off_its_site_Å": 0.96, "largest_move_of_a_host_atom_Å": 1.22, "the_cell's_moment_μB": 1, "moment_on_the_guest_μB": -0.01, "highest_filled_orbital": {"eV": 0.26, "percent_on_the_guest": 1}, "lowest_empty_orbital": {"eV": 0.53, "percent_on_the_guest": 0}}, "+2": {"is_settled": false, "nearest_atoms_Å": {"O": [2.26, 2.31, 2.36, 2.47, 2.62, 2.63]}, "guest_off_its_site_Å": 1.0, "largest_move_of_a_host_atom_Å": 1.39, "the_cell's_moment_μB": 2, "moment_on_the_guest_μB": 0.02, "highest_filled_orbital": {"eV": 0.21, "percent_on_the_guest": 1}, "lowest_empty_orbital": {"eV": 1.0, "percent_on_the_guest": 1}}, "+1": {"is_settled": false, "nearest_atoms_Å": {"O": [2.27, 2.27, 2.3, 2.46, 2.7, 2.8]}, "guest_off_its_site_Å": 0.86, "largest_move_of_a_host_atom_Å": 1.37, "the_cell's_moment_μB": 1, "moment_on_the_guest_μB": 0.03, "highest_filled_orbital": {"eV": 0.22, "percent_on_the_guest": 0}, "lowest_empty_orbital": {"eV": 1.44, "percent_on_the_guest": 6}}, "0": {"nearest_atoms_Å": {"O": [2.2, 2.22, 2.31, 2.44]}, "guest_off_its_site_Å": 0.83, "largest_move_of_a_host_atom_Å": 1.46, "the_cell's_moment_μB": 0, "highest_filled_orbital": {"eV": 0.33, "percent_on_the_guest": 1}, "lowest_empty_orbital": {"eV": 3.94, "percent_on_the_guest": 6}}, "-1": {"nearest_atoms_Å": {"O": [2.16, 2.21, 2.25, 2.33, 2.69]}, "guest_off_its_site_Å": 0.83, "largest_move_of_a_host_atom_Å": 1.0, "percent_of_the_trapped_carrier_on_the_guest": 5}, "-2": {"nearest_atoms_Å": {"O": [2.16, 2.16, 2.33, 2.36, 2.61, 2.63]}, "guest_off_its_site_Å": 0.91, "largest_move_of_a_host_atom_Å": 0.82, "the_cell's_moment_μB": 0, "highest_filled_orbital": {"eV": 0.99, "percent_on_the_guest": 8}, "lowest_empty_orbital": {"eV": 5.18, "percent_on_the_guest": 1}}}}, "HSE06": {"moments_and_shares": "Hirshfeld's and Voronoi's, in our DFT code", "nearest_atoms_of_the_replaced_atom_Å": {"O": [1.62, 1.62, 1.62, 1.62]}, "by_charge": {"+4": {"is_settled": false, "nearest_atoms_Å": {"O": [2.37, 2.37, 2.52, 2.52, 2.58, 2.58, 2.89, 2.89]}, "guest_off_its_site_Å": 1.08, "largest_move_of_a_host_atom_Å": 1.26, "the_cell's_moment_μB": 2, "moment_on_the_guest_μB": 0.02, "highest_filled_orbital": {"eV": 0.11, "percent_on_the_guest": 0}, "lowest_empty_orbital": {"eV": 2.23, "percent_on_the_guest": 1}}, "+3": {"is_settled": false, "nearest_atoms_Å": {"O": [2.3, 2.36, 2.57, 2.57, 2.6, 2.63]}, "guest_off_its_site_Å": 0.96, "largest_move_of_a_host_atom_Å": 1.28, "the_cell's_moment_μB": 1, "moment_on_the_guest_μB": 0.01, "highest_filled_orbital": {"eV": 0.19, "percent_on_the_guest": 0}, "lowest_empty_orbital": {"eV": 2.39, "percent_on_the_guest": 1}}, "+1": {"is_settled": false, "nearest_atoms_Å": {"O": [2.26, 2.27, 2.29, 2.48, 2.72]}, "guest_off_its_site_Å": 0.81, "largest_move_of_a_host_atom_Å": 1.38, "the_cell's_moment_μB": 1, "moment_on_the_guest_μB": 0.04, "highest_filled_orbital": {"eV": 0.2, "percent_on_the_guest": 0}, "lowest_empty_orbital": {"eV": 2.94, "percent_on_the_guest": 4}}, "0": {"is_settled": false, "nearest_atoms_Å": {"O": [2.19, 2.21, 2.3, 2.44]}, "guest_off_its_site_Å": 0.8, "largest_move_of_a_host_atom_Å": 1.46, "the_cell's_moment_μB": 0, "highest_filled_orbital": {"eV": 0.3, "percent_on_the_guest": 0}, "lowest_empty_orbital": {"eV": 5.49, "percent_on_the_guest": 6}}, "-2": {"is_settled": false, "nearest_atoms_Å": {"O": [2.15, 2.15, 2.32, 2.35, 2.64, 2.65]}, "guest_off_its_site_Å": 0.87, "largest_move_of_a_host_atom_Å": 0.8, "the_cell's_moment_μB": 0, "highest_filled_orbital": {"eV": 1.0, "percent_on_the_guest": 6}, "lowest_empty_orbital": {"eV": 6.41, "percent_on_the_guest": 1}}}}, "DD-RSH-CAM": {"moments_and_shares": "Hirshfeld's and Voronoi's, in our DFT code", "nearest_atoms_of_the_replaced_atom_Å": {"O": [1.62, 1.62, 1.62, 1.62]}, "by_charge": {"+4": {"is_settled": false, "nearest_atoms_Å": {"O": [2.38, 2.38, 2.51, 2.51, 2.61, 2.61, 2.89, 2.89]}, "guest_off_its_site_Å": 1.08, "largest_move_of_a_host_atom_Å": 1.3, "the_cell's_moment_μB": 2, "moment_on_the_guest_μB": 0.02, "highest_filled_orbital": {"eV": 0.1, "percent_on_the_guest": 0}, "lowest_empty_orbital": {"eV": 4.51, "percent_on_the_guest": 2}}, "+3": {"is_settled": false, "nearest_atoms_Å": {"O": [2.3, 2.37, 2.57, 2.59, 2.62, 2.64]}, "guest_off_its_site_Å": 0.95, "largest_move_of_a_host_atom_Å": 1.3, "the_cell's_moment_μB": 1, "moment_on_the_guest_μB": 0.01, "highest_filled_orbital": {"eV": 0.21, "percent_on_the_guest": 0}, "lowest_empty_orbital": {"eV": 4.66, "percent_on_the_guest": 2}}, "+1": {"is_settled": false, "nearest_atoms_Å": {"O": [2.25, 2.27, 2.29, 2.47, 2.73]}, "guest_off_its_site_Å": 0.8, "largest_move_of_a_host_atom_Å": 1.41, "the_cell's_moment_μB": 1, "moment_on_the_guest_μB": 0.04, "highest_filled_orbital": {"eV": 0.23, "percent_on_the_guest": 0}, "lowest_empty_orbital": {"eV": 5.0, "percent_on_the_guest": 6}}, "0": {"is_settled": false, "nearest_atoms_Å": {"O": [2.19, 2.21, 2.29, 2.46]}, "guest_off_its_site_Å": 0.77, "largest_move_of_a_host_atom_Å": 1.46, "the_cell's_moment_μB": 0, "highest_filled_orbital": {"eV": 0.3, "percent_on_the_guest": 0}, "lowest_empty_orbital": {"eV": 7.1, "percent_on_the_guest": 6}}, "-2": {"is_settled": false, "nearest_atoms_Å": {"O": [2.15, 2.15, 2.31, 2.32, 2.68]}, "guest_off_its_site_Å": 0.81, "largest_move_of_a_host_atom_Å": 0.8, "the_cell's_moment_μB": 0, "highest_filled_orbital": {"eV": 0.99, "percent_on_the_guest": 6}, "lowest_empty_orbital": {"eV": 7.94, "percent_on_the_guest": 0}}}}}, "structure": {"host": {"relaxed_in": "r²SCAN", "relaxed_by": "our DFT code", "origin_choice": 2, "cell": {"a": 6.623, "c": 5.988}, "sites": [["Zr", "4a", 0, 0.75, 0.125], ["Si", "4b", 0, 0.25, 0.375], ["O", "16h", 0, 0.066, 0.1958]], "starting_structure": "a measured one from the Crystallography Open Database"}, "defect_in_r²SCAN": {"supercell_vectors_Å": [[6.623, -6.623, 5.988], [6.623, 6.623, 5.988], [-6.623, -6.623, 5.988]], "the_16_nearest_atoms_from_the_guest_by_charge_Å": {"+4, not settled": [["O", -0.78, -1.88, -1.2], ["O", -1.88, -0.78, 1.2], ["O", 2.47, 0.43, -0.43], ["O", 0.42, 2.47, 0.43], ["O", -0.89, 0.96, -2.19], ["O", 0.96, -0.89, 2.19], ["O", 1.25, -0.81, -2.49], ["O", -0.82, 1.25, 2.49], ["Si", 2.57, -0.79, -1.54], ["Si", -0.79, 2.57, 1.54], ["O", 2.54, -1.96, -0.4], ["O", -1.96, 2.55, 0.4], ["Zr", 2.93, -0.79, 1.39], ["Zr", -0.79, 2.93, -1.39], ["Zr", -0.96, -0.79, 3.18], ["Zr", -0.79, -0.96, -3.18]], "+3, not settled": [["O", -1.84, -0.68, 1.23], ["O", -0.68, -1.84, -1.24], ["O", -0.81, 1.03, -2.18], ["O", 1.03, -0.81, 2.18], ["O", 2.52, 0.5, -0.43], ["O", 0.5, 2.52, 0.42], ["O", -0.71, 1.37, 2.54], ["O", 1.36, -0.71, -2.55], ["Si", 2.63, -0.71, -1.55], ["Si", -0.71, 2.64, 1.54], ["O", 2.61, -1.88, -0.41], ["O", -1.88, 2.62, 0.41], ["Zr", -0.91, -0.72, 3.14], ["Zr", -0.72, -0.91, -3.14], ["Zr", 3.0, -0.71, 1.38], ["Zr", -0.71, 3.0, -1.38]], "+2, not settled": [["O", -1.12, 0.87, -1.76], ["O", -1.95, -0.6, 1.08], ["O", -0.78, -1.77, -1.36], ["O", 0.98, -0.76, 2.13], ["O", 0.38, 2.58, 0.22], ["O", 2.48, 0.62, -0.6], ["O", -0.81, 1.49, 2.36], ["O", 1.21, -0.57, -2.67], ["O", 2.44, -1.76, -0.59], ["Si", 2.51, -0.59, -1.72], ["Si", -0.83, 2.75, 1.32], ["Zr", -1.05, -0.6, 2.95], ["Zr", 2.91, -0.61, 1.21], ["O", 2.55, 1.46, 1.72], ["Zr", -0.88, -0.62, -3.28], ["O", -2.03, 2.79, 0.22]], "+1, not settled": [["O", 1.05, 1.09, -1.68], ["O", 0.79, -1.59, -1.42], ["O", 1.94, -0.35, 1.19], ["O", -1.0, -0.53, 2.19], ["O", -2.51, 0.83, -0.54], ["O", -0.42, 2.76, 0.28], ["O", -2.47, -1.53, -0.54], ["O", -1.31, -0.31, -2.67], ["Si", -2.56, -0.36, -1.67], ["O", 0.78, 1.72, 2.46], ["Zr", 1.03, -0.36, 3.03], ["Zr", -2.94, -0.38, 1.27], ["Zr", 0.83, -0.47, -3.17], ["Si", 0.79, 2.94, 1.38], ["O", -2.59, 1.68, 1.78], ["O", -0.46, -3.52, 0.34]], "0": [["O", -1.28, -0.94, 1.51], ["O", 1.34, -0.93, 1.5], ["O", 0.02, -1.99, -1.18], ["O", 0.23, 0.99, -2.22], ["O", -1.15, 2.48, 0.59], ["O", 1.21, 2.47, 0.59], ["O", 0.03, 1.29, 2.72], ["Si", 0.03, 2.54, 1.72], ["O", -3.1, 0.41, -0.26], ["Zr", 0.04, 2.91, -1.22], ["Zr", 0.02, -1.06, -3.0], ["O", 3.15, 0.43, -0.28], ["O", -2.03, -0.8, -2.42], ["Zr", 0.04, -0.87, 3.15], ["O", 2.13, -0.89, -2.44], ["Si", -3.24, -0.82, -1.31]], "-1": [["O", -1.17, 1.03, -1.49], ["O", 0.88, -0.71, 1.9], ["O", -0.78, -1.63, -1.34], ["O", -1.91, -0.37, 1.29], ["O", 2.53, 0.81, -0.41], ["O", 0.44, 2.73, 0.36], ["O", 1.33, -0.3, -2.54], ["O", 2.53, -1.58, -0.44], ["Si", 2.6, -0.38, -1.54], ["O", -0.73, 1.71, 2.55], ["Zr", -0.83, -0.36, -3.04], ["Zr", -0.84, -0.4, 3.09], ["Zr", 2.84, -0.41, 1.49], ["Si", -0.76, 2.91, 1.45], ["Zr", -0.8, 2.93, -1.66], ["O", -2.0, 2.97, 0.42]], "-2": [["O", 0.79, -1.2, 1.62], ["O", -1.25, 0.84, -1.55], ["O", -0.67, -1.83, -1.28], ["O", -1.87, -0.59, 1.31], ["O", 2.53, 0.54, -0.33], ["O", 0.48, 2.56, 0.37], ["O", 1.39, -0.53, -2.48], ["O", -0.6, 1.45, 2.54], ["Si", 2.65, -0.64, -1.45], ["Si", -0.7, 2.69, 1.49], ["Zr", -0.77, -0.59, -3.01], ["Zr", -0.64, -0.71, 3.05], ["Zr", 2.69, -0.69, 1.71], ["O", 2.65, -1.88, -0.43], ["Zr", -0.75, 2.73, -1.66], ["O", -1.94, 2.73, 0.48]]}}}, "notes": {"on all the methods": ["Charges from +4 to −2 were calculated, in a supercell of 96 atoms whose images lie 11.1 Å apart. There, at one mean-value k-point, away from Γ, VASP relaxed 112 defect structures with PBEsol, and then, with r²SCAN, the best at each charge that the defect held. A relaxation stops, often at its first step in the second functional, once it is predicted to gain under 4 meV more in the first or 8 meV in the second (16 after its first step), and that gain is counted. One that runs out of steps may have up to 50 meV left. The size correction (after Kumagai and Oba) uses a static permittivity of 11.9 to 12.6 by axis. Of the structures in PBEsol, 76 began from random distortions, at charges of +4, +3, +2, +1, 0, −1 and −2, and eight of these came to no usable end. Where PBEsol left other forms near the best there, the lowest few were relaxed in r²SCAN too. Last, three in PBEsol began from the best structure of a nearby charge. That stage found no clearly lower state that is counted.", "At a charge of +4 and +2 at least one starting structure didn't settle, or moved atoms too far out for this cell, and is left out.", "This Sr has no valence electron left to give once the defect's charge is −2, so at 0 the further holes are on the host's atoms.", "Only the nearest neighbours are listed, so longer bonds may be left out.", "Every value leaves out spin–orbit coupling, which in r²SCAN hardly changes the host's gap.", "The host was relaxed with its symmetry kept. On a coarser k-mesh that both codes took, VASP's gap with the supercell's PAW files differs from our DFT code's in HSE06 by +0.007 eV (+0.1%), and in DD-RSH-CAM by +0.024 eV (+0.3%).", "DD-RSH-CAM's share of exact exchange comes from the electronic permittivity in r²SCAN, and wasn't made self-consistent. Fitted to the screening in the random-phase approximation on r²SCAN's bands, its inverse range is 1.47 Å⁻¹.", "The search can still miss a lower structure. In 91 settled defects of a random sample, twelve further random starting structures at each charge that they held lowered the least energy at some Fermi level by over 0.1 eV in 11, in r²SCAN's first supercell. The median of those falls was 0.4 eV (17% of the gap), and the largest 1.9 eV. Counting unstable charges too, 27 of 424 states fell by over 0.1 eV. This record's values include no such further random structures.", "To scale any error here, 0.1 eV is 1.6% of this crystal's gap in HSE06. The tests and other runs of ours that the methods' notes cite mostly used earlier builds of the programs."], "on r²SCAN": ["Aligned by the mean electrostatic potential, HSE06's valence-band top lies 0.82 eV below r²SCAN's, and its conduction-band bottom 0.40 eV above r²SCAN's, whose gap is 5.23 eV with the supercell's settings. Unless it is said below, a deep level stays put while those edges move, so its depth changes by that edge's shift.", "With r²SCAN, VASP also relaxed the states that are stable or nearly so in a larger supercell, of 252 atoms whose images lie 14.5 Å apart, and corrected them likewise. That changed their energies by +0.20 eV at +4, +0.14 eV at +3, +0.16 eV at +2, +0.11 eV at +1, +0.04 eV at 0, −0.01 eV at −1, +0.04 eV at −1 with the hole trapped and −0.03 eV at −2. The results include those changes, while the structures and the relaxation that follows a capture are the first cell's. Any other charge takes the change of the nearest one that was repeated without a trapped carrier. Not all of that is settled.", "The level (0/−1) isn't settled, since if the localised hole comes out too deep, it comes out too near the valence band. The crossing (0/−2) doesn't depend on that, and lies 2.41 eV above the valence-band top. At the level (−1/−2) the hole is localised on a pair of O that were 2.29 Å apart. Its energy is taken from the orbital that it empties, in the distorted cell with that orbital filled, since r²SCAN would spread it out, and moves with the valence-band top from r²SCAN to HSE06.", "At a charge of −2, it has 6 O at 2.16 to 2.63 Å, where Si had 4 O at 1.62 Å, and lies 0.9 Å off the site, and 2 O atoms have moved 0.8 Å away from the defect's site. At a charge of 0, it has 4 O at 2.20 to 2.44 Å, where Si had 4 O at 1.62 Å, and lies 0.8 Å off the site, and one O atom has moved 1.5 Å away from the defect's site, and two O have formed a bond of 1.47 Å. At a charge of +1, with one unpaired electron and 85% of the atoms' spin on two O, it has 5 O at 2.27 to 2.70 Å, where Si had 4 O at 1.62 Å, and lies 0.9 Å off the site, and one O atom has moved 1.4 Å away from the defect's site, and two O have formed a bond of 1.48 Å. At a charge of +2, with two unpaired electrons and 67% of the atoms' spin on two O, it has 6 O at 2.26 to 2.63 Å, where Si had 4 O at 1.62 Å, and lies 1.0 Å off the site, and one O atom has moved 1.4 Å away from the defect's site, and two O have formed a bond of 1.46 Å. At a charge of +3, with one unpaired electron and 68% of the atoms' spin on two O, it has 6 O at 2.32 to 2.61 Å, where Si had 4 O at 1.62 Å, and lies 1.0 Å off the site, and 2 O atoms have moved 1.2 Å away from the defect's site, and two O have formed a bond of 1.49 Å. At a charge of −1 the defect has the localised hole. It is shared by two O, which close from 2.29 to 2.03 Å and hold 43% and 39% of its orbital.", "At a charge of −1 the defect can capture an electron from the conduction-band bottom, which frees 3.87 eV. Of that relaxation, 0.35 eV is the correction for the cell's size, mostly for the ions' polarisation beyond it. The motion and its forces are only those within the cell. By the forces that set off that motion, the phonons' mean energy is 77 meV. That makes the band 0.83 eV wide at half its height in the cold, and 0.88 eV at 300 K. The two states' parabolas cross 0.77 eV up, which is the classical barrier to capture without light. Any error in HSE06's gap passes into these energies. Stiff modes rule the phonons' mean energy, and far softer ones the atoms' motion, so that Huang–Rhys factor can't be trusted. The electron is taken from its band's edge, though by this method it first traps itself in this crystal, by 0.57 eV, which would lower the zero-phonon line by as much. In our tests of an earlier version of this method in GaN, emission peaks were 0.15 to 0.9 eV too low, or 4 to 26% of its gap.", "At a charge of +4 the last hole lies on the host, is repelled by the defect, and is bound by less than the valence-band top moves from r²SCAN to HSE06, so that charge isn't counted. At a charge of +1, but for the move of the valence-band top to HSE06's, holes are bound hardly more deeply than in the perfect crystal, if at all, and may lie on the host. So that charge isn't counted. By this method a hole also traps itself in the perfect crystal, by 0.32 eV, so no more than the rest of its depth binds it to the defect. Whether a charge more positive than 0 is stable isn't known, since that turns on an energy that this method can't give.", "These numbers aren't settled, and are only for information. With the Fermi level at the valence-band top, the formation energy came out at 3.90 eV at a charge of +4, 4.33 eV at +3, 5.16 eV at +2 and 6.07 eV at +1.", "O₂ is taken as no richer than at 1000 K and 1 bar, and all else is at 0 K. With the Fermi level less than 0.37 eV below the conduction-band bottom its energy is below zero, so it would form until it had pushed the Fermi level back.", "The supercell's shape and volume were held, and the strain around this Sr reaches its images, so the formation energies may be too high or too low.", "The charge −1 is stable by only 0.17 eV, which is within this method's error, so it may not be stable at all. HSE06 often makes so wide a gap too narrow, by a few tenths of an eV or, in the widest, by over 2 eV, so levels may lie further from one edge or both than is given, and one just inside the true gap may be missed. The edges' error also passes into the formation energies of charged states, and of those with a shallow or localised carrier.", "The chemical potentials rest on energies at 0 K in r²SCAN, by our DFT code, of the elements, the host and any competing phases, each relaxed within its symmetry and searched for lower magnetic states in small cells. Those phases were picked from lists of known and predicted crystals by earlier calculations and learned potentials' estimates, so one may have been missed. Unmeasured cells that seem to be only the host with a little of the guest weren't counted.", "Between the charges +4 and +3 this Sr's Bader charge changes by only 0.01 e, so the carriers that make that difference probably lie mostly on the host's atoms.", "Between the charges +3 and +2 this Sr's Bader charge changes by only 0.03 e, so the carriers that make that difference probably lie mostly on the host's atoms.", "Between the charges +2 and +1 this Sr's Bader charge changes by only 0.01 e, so the carriers that make that difference probably lie mostly on the host's atoms.", "Between the charges +1 and 0 this Sr's Bader charge changes by only 0.03 e, so the carriers that make that difference probably lie mostly on the host's atoms.", "Between the charges 0 and −2 this Sr's Bader charge changes by only 0.03 e, so the carriers that make that difference probably lie mostly on the host's atoms."], "on HSE06": ["Our DFT code then relaxed the perfect cell and nine of the defect's structures in HSE06, on the same lattice. The perfect cell's atoms moved by up to 0.01 Å, which gained 0.01 eV, and the defect's structures were given the same moves beforehand. The valence-band top and the gap of 6.46 eV are HSE06's by our DFT code for the crystal's own cell, whose atoms were relaxed likewise, but on a k-mesh and with its symmetry kept. That widened the gap by 0.01 eV.", "The study in r²SCAN has these doubts. At a charge of +4 the last hole lies on the host, is repelled by the defect, and is bound by less than the valence-band top moves from r²SCAN to HSE06, so that charge isn't counted. At a charge of +1, but for the move of the valence-band top to HSE06's, holes are bound hardly more deeply than in the perfect crystal, if at all, and may lie on the host. So that charge isn't counted. By this method a hole also traps itself in the perfect crystal, by 0.32 eV, so no more than the rest of its depth binds it to the defect. Whether a charge more positive than 0 is stable isn't known, since that turns on an energy that this method can't give. The hybrid started only from its structures, so a level beside a charge of +1 isn't settled here either.", "A charge of +4 isn't counted, since in r²SCAN the last carrier at +4 lies on the host, and is repelled by the defect.", "At each structure's end our DFT code searched for a lower electronic state, with the net spin free. The atoms were held in that search, so it can miss a state that is lower only once they have moved. For the states that count it found none more than 0.03 eV lower.", "With r²SCAN, VASP also relaxed the states that are stable or nearly so in a larger supercell, of 252 atoms whose images lie 14.5 Å apart, and corrected them likewise. That changed their energies by +0.20 eV at +4, +0.14 eV at +3, +0.16 eV at +2, +0.11 eV at +1, +0.04 eV at 0, +0.04 eV at −1 and −0.03 eV at −2. HSE06 wasn't run in that cell, and its energies at those charges are given the same changes. Any other charge takes the change of the nearest one that was repeated without a trapped carrier. Where its own hole is spread and not trapped, that state takes the change of the one without it.", "As the Fermi level rises through the gap, the defect's charge seems to go from +4 to +3, then +1, then 0, then −2. (+4/+3) isn't settled, and came out 0.32 eV above the valence-band top and 6.14 eV below the conduction-band bottom. (+3/+1) isn't settled, and came out 1.02 eV above the valence-band top and 5.44 eV below the conduction-band bottom. It takes more than one electron at once (negative U), and there the charge +2 lies 0.18 eV higher. (+1/0) isn't settled, and came out 1.20 eV above the valence-band top and 5.26 eV below the conduction-band bottom. (0/−2) lies 2.52 eV above the valence-band top and 3.93 eV below the conduction-band bottom. It takes more than one electron at once (negative U), and there the charge −1 lies 0.19 eV higher.", "That study's energy at a charge of −1 isn't plain r²SCAN's, whose self-interaction tends to spread a carrier. The trapped hole's energy is taken from its orbital, as calculated in the same structure without that carrier. Not all of that study's levels are settled.", "At a charge of −2, it has 4 O at 2.15 to 2.35 Å, where Si had 4 O at 1.62 Å, and lies 0.9 Å off the site, and 2 O atoms have moved 0.8 Å away from the defect's site. At a charge of 0, it has 4 O at 2.19 to 2.44 Å, where Si had 4 O at 1.62 Å, and lies 0.8 Å off the site, and one O atom has moved 1.5 Å away from the defect's site, and two O have formed a bond of 1.42 Å. At a charge of +1, with one unpaired electron and 63% of the atoms' spin on one O, it has 5 O at 2.26 to 2.72 Å, where Si had 4 O at 1.62 Å, and lies 0.8 Å off the site, and one O atom has moved 1.4 Å away from the defect's site, and two O have formed a bond of 1.44 Å. At a charge of +3, with one unpaired electron and 83% of the atoms' spin on one O, it has 6 O at 2.30 to 2.63 Å, where Si had 4 O at 1.62 Å, and lies 1.0 Å off the site, and 2 O atoms have moved 1.3 Å away from the defect's site, and two O have formed a bond of 1.43 Å. At a charge of +4, with two unpaired electrons and 83% of the atoms' spin on two O, it has 6 O at 2.37 to 2.58 Å, where Si had 4 O at 1.62 Å, and lies 1.1 Å off the site, and 2 O atoms have moved 1.3 Å away from the defect's site, and two O have formed a bond of 1.44 Å.", "The defect's own relaxation in HSE06 gained 0.06 eV at +4, 0.41 eV at +3, 0.05 eV at +2, 0.05 eV at +1, 0.05 eV at 0, 0.05 eV at −1 and 0.04 eV at −2. With self-interaction taken out, the study in r²SCAN traps a hole 2.58 eV from the valence-band top, at a charge of −1. Methods can differ by half an eV or more on such a carrier, even on one structure.", "The following capture's numbers are only for information, and aren't settled, since one of its two states isn't counted as stable. At a charge of 0 the defect can capture an electron from the conduction-band bottom, which frees 3.74 eV. The atoms then move, by 12.9 amu^½ Å in mass-weighted distance, and give 3.07 eV to phonons, so the emission peaks at 0.67 eV. Of that relaxation, 0.26 eV is the correction for the cell's size, mostly for the ions' polarisation beyond it. The motion and its forces are only those within the cell. By the forces that set off that motion, the phonons' mean energy is 43 meV, and so the Huang–Rhys factor is 71. That makes the band 0.86 eV wide at half its height in the cold, and 1.04 eV at 300 K. The two states' parabolas cross 0.04 eV up, which is the classical barrier to capture without light. Any error in HSE06's gap passes into these energies. This capture is at the level (0/−1), 2.72 eV above the valence-band top and 3.74 eV below the conduction-band bottom. That isn't among the levels above, since the state at a charge of −1 misses being stable by 0.19 eV where it comes nearest. In that state, with one unpaired electron and 88% of the atoms' spin on two O, it has 4 O at 2.15 to 2.32 Å, where Si had 4 O at 1.62 Å, and lies 0.8 Å off the site, and one O atom has moved 1.0 Å away from the defect's site.", "HSE06 often makes so wide a gap too narrow, by a few tenths of an eV or, in the widest, by over 2 eV, so levels may lie further from one edge or both than is given, and one just inside the true gap may be missed.", "The search can miss holes that are trapped on separate anions, and the hybrid was given a further start for them only where its notes say so, on one choice of atoms. So a state with several holes may lie lower than any here, by some tenths of an eV or more, which would move or add levels on the valence band's side.", "At a charge of +3, some of the holes are in a bond between the host's own O atoms. In HSE06 the lowest such bond that we found in the perfect crystal, calculated likewise, has its own level (+2/0) 0.01 eV below the valence-band top. The perfect crystal wasn't tried with several such bonds, which may attract each other, so a level at which a second one forms may still be the host's."], "on DD-RSH-CAM": ["Our DFT code then relaxed the perfect cell and nine of the defect's structures in DD-RSH-CAM, on the same lattice. The perfect cell's atoms moved by up to 0.01 Å, which gained 0.12 eV, and the defect's structures were given the same moves beforehand. The valence-band top and the gap of 8.00 eV are DD-RSH-CAM's by our DFT code for the crystal's own cell, whose atoms were relaxed likewise, but on a k-mesh and with its symmetry kept. That narrowed the gap by 0.01 eV. DD-RSH-CAM's share of exact exchange falls from 100% at short range to 26% at long range, which is the inverse of the crystal's electronic permittivity, and is half way between at 0.3 Å. Where a band edge is made of d levels whose shell isn't full, DD-RSH-CAM's gap can be far too wide: by 1 to 3 eV in the monoxides from MnO to NiO (Liu et al., 2020, J. Phys.: Condens. Matter 32, 015502). In our tests it is 0.7 eV too wide in TiO₂, whose shell is empty, and in LiCoO₂, whose cobalt has no moment, it is 6.5 eV where HSE06 gives 4.2.", "The study in r²SCAN has these doubts. At a charge of +4 the last hole lies on the host, is repelled by the defect, and is bound by less than the valence-band top moves from r²SCAN to HSE06, so that charge isn't counted. At a charge of +1, but for the move of the valence-band top to HSE06's, holes are bound hardly more deeply than in the perfect crystal, if at all, and may lie on the host. So that charge isn't counted. By this method a hole also traps itself in the perfect crystal, by 0.32 eV, so no more than the rest of its depth binds it to the defect. Whether a charge more positive than 0 is stable isn't known, since that turns on an energy that this method can't give. The hybrid started only from its structures, so a level beside a charge of +1 isn't settled here either.", "A charge of +4 isn't counted, since in r²SCAN the last carrier at +4 lies on the host, and is repelled by the defect.", "At each structure's end our DFT code searched for a lower electronic state, with the net spin free. The atoms were held in that search, so it can miss a state that is lower only once they have moved. For the states that count it found none more than 0.03 eV lower.", "With r²SCAN, VASP also relaxed the states that are stable or nearly so in a larger supercell, of 252 atoms whose images lie 14.5 Å apart, and corrected them likewise. That changed their energies by +0.20 eV at +4, +0.14 eV at +3, +0.16 eV at +2, +0.11 eV at +1, +0.04 eV at 0, +0.04 eV at −1 and −0.03 eV at −2. DD-RSH-CAM wasn't run in that cell, and its energies at those charges are given the same changes. Any other charge takes the change of the nearest one that was repeated without a trapped carrier. Where its own hole is spread and not trapped, that state takes the change of the one without it.", "As the Fermi level rises through the gap, the defect's charge seems to go from +4 to +3, then +1, then 0, then −2. (+4/+3) isn't settled, and came out 1.54 eV above the valence-band top and 6.45 eV below the conduction-band bottom. (+3/+1) isn't settled, and came out 2.10 eV above the valence-band top and 5.89 eV below the conduction-band bottom. It takes more than one electron at once, but there the charge +2 lies 0.03 eV higher, so near that a negative U isn't shown. (+1/0) isn't settled, and came out 2.31 eV above the valence-band top and 5.69 eV below the conduction-band bottom. (0/−2) lies 3.58 eV above the valence-band top and 4.42 eV below the conduction-band bottom. It takes more than one electron at once (negative U), and there the charge −1 lies 0.12 eV higher.", "That puts (+4/+3) 6.02 eV, (+3/+2) 5.62 eV, (+2/+1) 5.54 eV, (+1/0) 5.17 eV and (−1/−2) 3.87 eV below HSE06's conduction-band bottom. That study's energy at a charge of −1 isn't plain r²SCAN's, whose self-interaction tends to spread a carrier. The trapped hole's energy is taken from its orbital, as calculated in the same structure without that carrier. Not all of that study's levels are settled.", "At a charge of −2, it has 4 O at 2.15 to 2.32 Å, where Si had 4 O at 1.62 Å, and lies 0.8 Å off the site, and 2 O atoms have moved 0.8 Å away from the defect's site. At a charge of 0, it has 4 O at 2.19 to 2.46 Å, where Si had 4 O at 1.62 Å, and lies 0.8 Å off the site, and one O atom has moved 1.5 Å away from the defect's site, and two O have formed a bond of 1.41 Å. At a charge of +1, with one unpaired electron and 74% of the atoms' spin on one O, it has 5 O at 2.25 to 2.73 Å, where Si had 4 O at 1.62 Å, and lies 0.8 Å off the site, and one O atom has moved 1.4 Å away from the defect's site, and two O have formed a bond of 1.41 Å. At a charge of +3, with one unpaired electron and 88% of the atoms' spin on one O, it has 6 O at 2.30 to 2.64 Å, where Si had 4 O at 1.62 Å, and lies 1.0 Å off the site, and 2 O atoms have moved 1.3 Å away from the defect's site, and two O have formed a bond of 1.42 Å. At a charge of +4, with two unpaired electrons and 88% of the atoms' spin on two O, it has 8 O at 2.38 to 2.89 Å, where Si had 4 O at 1.62 Å, and lies 1.1 Å off the site, and 2 O atoms have moved 1.3 Å away from the defect's site, and two O have formed a bond of 1.42 Å.", "The defect's own relaxation in DD-RSH-CAM gained 0.17 eV at +4, 0.73 eV at +3, 0.16 eV at +2, 0.15 eV at +1, 0.15 eV at 0, 0.16 eV at −1 and 0.15 eV at −2. With self-interaction taken out, the study in r²SCAN traps a hole 2.58 eV from the valence-band top, at a charge of −1. Methods can differ by half an eV or more on such a carrier, even on one structure.", "The following capture's numbers are only for information, and aren't settled, since one of its two states isn't counted as stable. At a charge of 0 the defect can capture an electron from the conduction-band bottom, which frees 4.30 eV. The atoms then move, by 12.7 amu^½ Å in mass-weighted distance, and give 3.21 eV to phonons, so the emission peaks at 1.09 eV. Of that relaxation, 0.26 eV is the correction for the cell's size, mostly for the ions' polarisation beyond it. The motion and its forces are only those within the cell. By the forces that set off that motion, the phonons' mean energy is 41 meV, and so the Huang–Rhys factor is 79. That makes the band 0.85 eV wide at half its height in the cold, and 1.05 eV at 300 K. The two states' parabolas cross 0.09 eV up, which is the classical barrier to capture without light. Any error in DD-RSH-CAM's gap passes into these energies. This capture is at the level (0/−1), 3.70 eV above the valence-band top and 4.30 eV below the conduction-band bottom. That isn't among the levels above, since the state at a charge of −1 misses being stable by 0.12 eV where it comes nearest. In that state, with one unpaired electron and 89% of the atoms' spin on two O, it has 4 O at 2.15 to 2.31 Å, where Si had 4 O at 1.62 Å, and lies 0.7 Å off the site, and one O atom has moved 1.0 Å away from the defect's site.", "The search can miss holes that are trapped on separate anions, and the hybrid was given a further start for them only where its notes say so, on one choice of atoms. So a state with several holes may lie lower than any here, by some tenths of an eV or more, which would move or add levels on the valence band's side.", "At a charge of +3, some of the holes are in a bond between the host's own O atoms. In DD-RSH-CAM the lowest such bond that we found in the perfect crystal, calculated likewise, has its own level (+2/0) 1.01 eV above the valence-band top. The perfect crystal wasn't tried with several such bonds, which may attract each other, so a level at which a second one forms may still be the host's."]}, "run_times": ["HSE06 single point, with a search for lower states, in our DFT code, 2 runs (96 atoms): 385 to 1,151 s each on 8 vCPUs (AMD EPYC, Intel Xeon).", "HSE06 relaxation, with a search for lower states, in our DFT code, 11 runs (96 atoms): 219 to 3,660 s each on 8 vCPUs (AMD EPYC, Intel Xeon).", "HSE06 band edges of the host in our DFT code (12 atoms): 14 s on 16 vCPUs (AMD EPYC).", "HSE06 relaxation of the host's own cell in our DFT code (12 atoms): 37 s on 8 vCPUs (Intel Xeon).", "HSE06 band edges of the host in our DFT code (12 atoms): 145 s on 8 vCPUs (Intel Xeon).", "DD-RSH-CAM single point, with a search for lower states, in our DFT code, 2 runs (96 atoms): 680 to 886 s each on 8 vCPUs (AMD EPYC).", "DD-RSH-CAM relaxation, with a search for lower states, in our DFT code, 11 runs (96 atoms): 500 to 5,005 s each on 8 vCPUs (AMD EPYC, Intel Xeon).", "DD-RSH-CAM band edges of the host in our DFT code (12 atoms): 18 s on 16 vCPUs (AMD EPYC).", "DD-RSH-CAM relaxation of the host's own cell in our DFT code (12 atoms): 68 s on 8 vCPUs (AMD EPYC).", "DD-RSH-CAM band edges of the host in our DFT code (12 atoms): 216 s on 8 vCPUs (Intel Xeon).", "HSE06 single point of a reference in our DFT code, 2 runs (1 to 2 atoms): 11 to 17 s each on 8 vCPUs (AMD EPYC).", "r²SCAN single point, with a search for lower states, in our DFT code, 8 runs (96 atoms): 43 to 328 s each on 8 vCPUs (AMD EPYC, Intel Xeon).", "r²SCAN single point of a reference in our DFT code, 2 runs (1 to 2 atoms): 3 s each on 8 vCPUs (AMD EPYC).", "G₀W₀ of the host in our DFT code (12 atoms): 8 s on 16 vCPUs (AMD EPYC).", "G₀W₀ of a doped supercell in our DFT code (96 atoms): 137 s on 16 vCPUs (Intel Xeon)."]}